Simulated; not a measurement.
{"formula": "Hg3CdS4", "space_group": "I-42m", "property": "point defect", "of": {"defect": "La on Hg's site", "site": ["Hg", "4d", 0, 0.5, 0.25]}, "method": {"name": "DD-RSH-CAM supercell at one k-point, with the atoms held where r²SCAN+rVV10 left them after a search in PBEsol, and corrected for its size", "program": "VASP 6.6.1, with our DFT code for the band gap and the permittivities, and pydefect 0.10.1 for the correction", "known_error": "Seventeen donors' levels were 0.19 eV from measured ones on average, but the six deeper than 0.1 eV were 0.4 off and the worst 1.7."}, "notes": ["Those differ slightly, which adds to the error of any difference between the runs, and can by itself fail a check.", "A shallow level's depth isn't the hybrid's own, since the model takes its mass and permittivity from the study in r²SCAN.", "The remaining notes are on the crystal's structure and ground state.", "The ground state's two gaps alone don't show whether spin–orbit coupling has inverted the bands."], "caution": "Some of these results are doubtful; see the notes after them.", "values": {"host_band_gap_eV": 0.99, "stable_charges": [1, 0], "transition_levels": [{"charges": "+1/0", "above_valence_band_eV": 0.99, "below_conduction_band_eV": 0.0, "kind": "shallow donor"}]}, "structure": {"cell": {"a": 5.883, "c": 11.767}, "sites": [["Hg", "2a", 0, 0, 0], ["Hg", "4d", 0, 0.5, 0.25], ["Cd", "2b", 0, 0, 0.5], ["S", "8i", 0.2484, 0.2484, 0.3758]], "relaxed_in": "r²SCAN+rVV10", "starting_structure": "a calculated one from the Alexandria database"}, "ground_state": {"method": "r²SCAN+rVV10", "program": "our DFT code", "energy_above_hull_meV_per_atom": 35, "magnetic_order": "none"}, "notes_on_the_results": {"notes": ["Charges from +1 to −1 were calculated, in a supercell of 48 atoms whose images lie 11.0 Å apart. There, at one mean-value k-point, away from Γ, VASP relaxed nine defect structures with PBEsol, and then, with r²SCAN+rVV10, the best at each charge that the defect held. A relaxation stops, often at its first step in the second functional, once it is predicted to gain under 4 meV more in the first or 8 meV in the second, and that gain is counted. One that runs out of steps may have up to 50 meV left. The size correction (after Kumagai and Oba) uses a static permittivity of 18.3 to 18.4 by axis, from our DFT code's perturbation theory with r²SCAN. That functional gives this crystal a direct gap of only 0.24 eV, so the permittivity is a rough one, from a coarse k-mesh that avoids the points of high symmetry. Of two sites it is on the one that is lowest at a charge of +1, by 0.00 eV in PBEsol. Its other charges were started only there, and on another site its levels may differ.", "VASP then ran DD-RSH-CAM on two of the defect's structures and on the perfect cell, with the atoms held. Those are the states that were stable in r²SCAN or might become so, and the hybrid hasn't tested any other charge. The valence-band top is the perfect cell's highest level, moved by r²SCAN's step from its k-point to the true top, and the gap of 1.0 eV is DD-RSH-CAM's by our DFT code. These values leave out spin–orbit coupling, which narrows the ground state's gap by 0.05 eV. DD-RSH-CAM's share of exact exchange falls from 100% at short range to 10% at long range, which is the inverse of the crystal's electronic permittivity, and is half way between at 0.4 Å.", "As the Fermi level rises through the gap, the defect's charge goes from +1 to 0. (+1/0) is shallow: no deeper state of its electron was found, and a hydrogen-like model with a calculated band mass of 0.07 free-electron masses binds it by under 0.01 eV. No negative state was found to be stable in the gap.", "Counting from the valence-band top, the study from r²SCAN+rVV10's energies, in HSE06's gap of 0.8 eV, has (+1/0) shallow, under 0.01 eV from the conduction-band bottom by a hydrogen-like model.", "At a charge of +1, it has 4 S at 2.74 Å, where Hg had 4 S at 2.55 Å.", "In DD-RSH-CAM some of the charge is in a band at a charge of 0, so that state is left out.", "Where La has a partly filled d or f shell, its levels are less sure, since its structures and spins are r²SCAN's, and a hybrid too can misplace such a shell. At a charge of −1 the extra electrons spread widely from each of the search's usual starting structures that settled in PBEsol, whose conduction band lies too low. So three distorted starting structures were relaxed again at a k-point where that band lies 0.45 eV higher. The lowest structure that kept those electrons localised was relaxed in r²SCAN+rVV10 at the usual k-point, and kept them there too.", "These further numbers aren't settled. A state at a charge of 0 isn't counted, since some of the charge is in a band. If it is counted, then by DD-RSH-CAM's own states, at +1 and 0, (+1/0) lies 1.16 eV inside the conduction band. The energy of so spread an electron depends on the cell. At its one k-point, the perfect crystal's lowest empty level lies 1.43 eV above the conduction-band bottom, and the electron gains up to 0.18 eV by exchange with itself.", "With so narrow a gap in r²SCAN the bands are far from parabolic, so the band mass is rough, and so is a shallow level's depth. Only the nearest neighbours are listed, so longer bonds may be left out.", "The remaining notes are on the crystal's structure and ground state.", "In r²SCAN+rVV10, a gap as narrow as this crystal's is often half the real one, or less."]}, "run_times": {"this_property": ["Our DFT code, r²SCAN DFPT permittivity and Born charges with their ground state (8 atoms, 200 k-points, 10×10×10 k-mesh for the density and further k-points of its own for the field's response): 41 s on 16 vCPUs (AMD EPYC).", "Our DFT code, RPA@r²SCAN dielectric matrix at one q-point with its ground state (8 atoms, 4 k-points, 849 empty bands, 150 eV screening cutoff): 19 s on 16 vCPUs (AMD EPYC).", "Our DFT code, DD-RSH-CAM single point (8 atoms, 75 k-points): 44 s on 16 vCPUs (AMD EPYC).", "Our DFT code, DD-RSH-CAM's screened stand-in single point with band energies (8 atoms, 75 k-points, bands at 3 k-points): 63 s on 16 vCPUs (AMD EPYC).", "Our DFT code, r²SCAN single point, 2 runs (8 atoms): 7 s (200 k-points) and 10 s (75 k-points) on 4 vCPUs.", "Our DFT code, r²SCAN single point with band energies, 3 runs (8 atoms): from 7 s (147 k-points, bands at 3 k-points) to 22 s (147 k-points, bands at 70 k-points) on 4 vCPUs, summing to 37 s.", "Our DFT code, HSE06 single point (8 atoms, 75 k-points): 35 s on 16 vCPUs (AMD EPYC).", "Our DFT code, HSE06 single point with band energies (8 atoms, 75 k-points, bands at 3 k-points): 58 s on 16 vCPUs (AMD EPYC).", "Our DFT code, r²SCAN DFPT permittivity and Born charges with their ground state (8 atoms, 75 k-points): 9.1 min on 4 vCPUs (AMD EPYC).", "Our DFT code, r²SCAN DFPT Γ-point phonons with their ground state (8 atoms, 75 k-points): 7.1 min on 16 vCPUs (AMD EPYC).", "pydefect, finite-size charge corrections, 10 runs: 2 s each on 4 vCPUs, summing to 20 s.", "Its runs, timed or not, include those on the perfect crystal, and the semilocal search for the defect's structures."]}}